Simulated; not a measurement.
{"formula": "RbTaV2O8", "space_group": "Pnma", "property": "orbital make-up of the electronic states", "method": {"name": "r²SCAN, with Löwdin's projections of the states", "program": "our DFT code", "known_error": "In our tests on 61 crystals, our DFT code and VASP agreed within 0.05 eV on a centre and 1 point on a share nine times in ten, but another choice of orbitals often changes a share by 10 to 60% of itself, and typically moves a centre by 0.1 eV, or by 0.3 for an early metal's d and 0.7 for a metal's p."}, "notes": ["Our DFT code projects the states on free atoms' orbitals, made orthogonal by Löwdin's method, and our own script averages over energy, so counts and shares are approximate.", "A shell's centre is the mean energy of the middle 80% of its filled states, over all its element's atoms, and its marks are the means around their 10% and 90% points. Its count includes its share of the bonds, so a formally empty shell has one too.", "What a shell has below the lowest energy that is counted, as in the 2s bands of N, O and F, is left out, so its count can be short.", "Energies are from the valence-band top, and states are counted down to −12 eV, or −17 for Rb 4p. A shell may have gaps between its marks, so its centre is a mean and needn't be a level. Weight in a distant band can pull a mark far out, and the centre too.", "The shares of the highest filled and the lowest empty state are means over any states that are degenerate with them. Those within 0.3 eV can differ, since a flatter band nearby can outweigh that state.", "The rest of the states lies in shells that aren't named, such as most elements' outer s, or in no orbital, as between the atoms. Most metals' empty p shells aren't projected on, so their neighbours' counts and shares take in part of that weight.", "These states are calculated without spin–orbit coupling, which would split Rb 4p and Ta 5d.", "The remaining notes are on the crystal's structure and ground state.", "In a chromate or an alkali metal's vanadate, the gap in r²SCAN can be too wide, as four were by 15 to 23% in our tests."], "values": {"filled_shells": {"Rb 4p": {"electrons_per_atom": 6.0, "centre_eV": -8.07, "lower_mark_eV": -8.1, "upper_mark_eV": -8.0}, "Ta 5d": {"electrons_per_atom": 2.3, "centre_eV": -3.62, "lower_mark_eV": -4.7, "upper_mark_eV": -1.6}, "V 3d": {"electrons_per_atom": 2.9, "centre_eV": -2.84, "lower_mark_eV": -4.4, "upper_mark_eV": -1.5}, "O 2p": {"electrons_per_atom": 4.8, "centre_eV": -1.94, "lower_mark_eV": -4.1, "upper_mark_eV": -0.3}}, "shares_within_0.3_eV_of_the_valence_band_top_percent": {"O 2p": 98, "V 3d": 1, "the rest": 1}, "shares_within_0.3_eV_of_the_conduction_band_bottom_percent": {"V 3d": 57, "Ta 5d": 26, "O 2p": 14, "the rest": 3}, "shares_of_the_highest_filled_state_percent": {"O 2p": 99, "the rest": 1}, "shares_of_the_lowest_empty_state_percent": {"V 3d": 58, "Ta 5d": 29, "O 2p": 11, "the rest": 3}}, "structure": {"cell": {"a": 14.904, "b": 5.595, "c": 9.088}, "sites": [["Rb", "4c", 0.1108, 0.25, 0.0562], ["Ta", "4c", 0.16, 0.25, 0.5033], ["V", "4c", 0.3362, 0.25, 0.2476], ["V", "4c", 0.4388, 0.25, 0.816], ["O", "4c", 0.0386, 0.25, 0.5866], ["O", "4c", 0.282, 0.25, 0.4193], ["O", "4c", 0.4427, 0.25, 0.2739], ["O", "4c", 0.4573, 0.25, 0.6405], ["O", "8d", 0.1241, 0.0035, 0.3601], ["O", "8d", 0.1957, 0.0014, 0.6469]], "relaxed_in": "r²SCAN", "starting_structure": "a calculated one from the Materials Project"}, "ground_state": {"method": "r²SCAN", "program": "our DFT code", "energy_above_hull_meV_per_atom": 0, "magnetic_order": "none"}, "notes_on_the_results": {"notes": ["The highest energy at which Rb 4p holds most of the states is −8.00 eV, and the next band begins 3.30 eV above that."]}, "run_times": {"this_property": ["Our DFT code, r²SCAN single point with density of states (48 atoms, 45 k-points, 240-point k-mesh for the density of states): 2.4 min on 16 vCPUs (AMD EPYC)."]}}